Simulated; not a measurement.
{"series": "A free film of a compound in the phase polar orthorhombic (Pca2₁) with (110) faces, 3 layers of cations thick, at its crystal's own lattice, bare", "what_changes": "the compound", "about": "These values are gathered from the members' own records, and the series may have further members that aren't given here. A pair of members is compared in the methods that have both. The methods disagree on it if two put it in opposite orders, each by more than any stated margin, and it's otherwise too close to tell if one is within that margin. Signs are counted likewise. A percentage is null where the mean size is within the margin. Agreement between methods doesn't show that they're right.", "quantities": [{"quantity": "the mean surface energy of its two faces, in J/m²", "methods_and_checks": ["Single points, in VASP unless another code is named, on r²SCAN+rVV10 structures that the learned potential PET-MAD searched, at 0 K with static nuclei. One-shot HSE06 is HSE06's energy and levels on r²SCAN+rVV10's orbitals, without self-consistency. r²SCAN+rVV10's bare surface energies, as means over Wulff shapes, against 17 measured on oxides, nearly all by calorimetry on powders: 28% off on average (our mark is 25%), and 7 are too large in size; the changes between them are 79% off (mark 50%), and 37 of 49 go the right way. This missed our marks. The measurements disagree too: monoclinic ZrO2 has 3.45 J/m² by its heat of solution (Radha et al., 2009), and 1.93 by that of adsorbing water (Drazin and Castro, 2015). r²SCAN+rVV10's shifts of the outer atoms, against 18 from diffraction on TiO2, Al2O3, MgO and ZnO: 64% off on average (our mark is 40%), and 12 are too large in size; 16 of 18 have the right sign. This missed our marks. A search with twice the effort, from another seed, found a lower form, by over 0.02 J/m², in 0 of 40 bare films that keep their phase. The largest gain was 0.00 J/m², or 0% of their mean surface energy. The records give the forms so found, but a film with no such start may have missed as much."], "members": [{"member": "HfO2", "note": "A film that we count as having left this phase is 0.30 J/m² lower in r²SCAN+rVV10. Any faces with which it leaves its phase are passed over, so its faces needn't be those that it has at other thicknesses. Its cut leaves two unlike faces.", "r²SCAN+rVV10": 2.271, "r²SCAN": 2.03, "PBEsol": 1.902, "LDA": 2.126, "one-shot HSE06": 1.883, "HSE06": 1.877}, {"member": "ZrO2", "note": "It has left its phase, as it was cut. Its cut leaves two unlike faces."}, {"member": "Hf0.5Zr0.5O2", "note": "A film that we count as having left this phase is 0.29 J/m² lower in r²SCAN+rVV10. Any faces with which it leaves its phase are passed over, so its faces needn't be those that it has at other thicknesses. Its cut leaves two unlike faces.", "r²SCAN+rVV10": 2.165, "r²SCAN": 1.936, "PBEsol": 1.818, "LDA": 2.044, "one-shot HSE06": 1.81, "HSE06": 1.806}], "agreement": {"margin": 0.02, "all methods": {"on_each_member's_sign": {"agree": 2, "disagree": 0}, "on_each_pair's_order": {"agree": 1, "disagree": 0}}, "r²SCAN against r²SCAN+rVV10": {"on_each_member's_sign": {"agree": 2, "disagree": 0}, "on_each_pair's_order": {"agree": 1, "disagree": 0}, "mean_difference": -0.235, "mean_absolute_difference_as_percent_of_the_mean_size": 10.6, "mean_absolute_difference_in_changes_between_members_as_percent_of_their_mean_size": 11.3}, "PBEsol against r²SCAN+rVV10": {"on_each_member's_sign": {"agree": 2, "disagree": 0}, "on_each_pair's_order": {"agree": 1, "disagree": 0}, "mean_difference": -0.358, "mean_absolute_difference_as_percent_of_the_mean_size": 16.1, "mean_absolute_difference_in_changes_between_members_as_percent_of_their_mean_size": 20.8}, "LDA against r²SCAN+rVV10": {"on_each_member's_sign": {"agree": 2, "disagree": 0}, "on_each_pair's_order": {"agree": 1, "disagree": 0}, "mean_difference": -0.133, "mean_absolute_difference_as_percent_of_the_mean_size": 6.0, "mean_absolute_difference_in_changes_between_members_as_percent_of_their_mean_size": 22.6}, "one-shot HSE06 against r²SCAN+rVV10": {"on_each_member's_sign": {"agree": 2, "disagree": 0}, "on_each_pair's_order": {"agree": 1, "disagree": 0}, "mean_difference": -0.371, "mean_absolute_difference_as_percent_of_the_mean_size": 16.7, "mean_absolute_difference_in_changes_between_members_as_percent_of_their_mean_size": 31.1}, "HSE06 against r²SCAN+rVV10": {"on_each_member's_sign": {"agree": 2, "disagree": 0}, "on_each_pair's_order": {"agree": 1, "disagree": 0}, "mean_difference": -0.376, "mean_absolute_difference_as_percent_of_the_mean_size": 17.0, "mean_absolute_difference_in_changes_between_members_as_percent_of_their_mean_size": 33.0}}}, {"quantity": "the film's energy over the compound's usual crystal, in meV per cation", "methods_and_checks": ["Single points, in VASP unless another code is named, on r²SCAN+rVV10 structures that the learned potential PET-MAD searched, at 0 K with static nuclei. One-shot HSE06 is HSE06's energy and levels on r²SCAN+rVV10's orbitals, without self-consistency. r²SCAN+rVV10's bare surface energies, as means over Wulff shapes, against 17 measured on oxides, nearly all by calorimetry on powders: 28% off on average (our mark is 25%), and 7 are too large in size; the changes between them are 79% off (mark 50%), and 37 of 49 go the right way. This missed our marks. The measurements disagree too: monoclinic ZrO2 has 3.45 J/m² by its heat of solution (Radha et al., 2009), and 1.93 by that of adsorbing water (Drazin and Castro, 2015). r²SCAN+rVV10's shifts of the outer atoms, against 18 from diffraction on TiO2, Al2O3, MgO and ZnO: 64% off on average (our mark is 40%), and 12 are too large in size; 16 of 18 have the right sign. This missed our marks. A search with twice the effort, from another seed, found a lower form, by over 0.02 J/m², in 0 of 40 bare films that keep their phase. The largest gain was 0.00 J/m², or 0% of their mean surface energy. The records give the forms so found, but a film with no such start may have missed as much."], "members": [{"member": "HfO2", "note": "A film that we count as having left this phase is 0.30 J/m² lower in r²SCAN+rVV10. Any faces with which it leaves its phase are passed over, so its faces needn't be those that it has at other thicknesses. Its cut leaves two unlike faces.", "r²SCAN+rVV10": 1768.3, "r²SCAN": 1602.9, "PBEsol": 1503.4, "LDA": 1662.7, "one-shot HSE06": 1501.4, "HSE06": 1496.9}, {"member": "ZrO2", "note": "It has left its phase, as it was cut. Its cut leaves two unlike faces.", "r²SCAN+rVV10": 1415.0, "r²SCAN": 1253.0, "PBEsol": 1185.4, "LDA": 1372.5, "one-shot HSE06": 1166.6, "HSE06": 1166.6}, {"member": "Hf0.5Zr0.5O2", "note": "A film that we count as having left this phase is 0.29 J/m² lower in r²SCAN+rVV10. Any faces with which it leaves its phase are passed over, so its faces needn't be those that it has at other thicknesses. Its cut leaves two unlike faces.", "r²SCAN+rVV10": 1697.9, "r²SCAN": 1538.0, "PBEsol": 1448.4, "LDA": 1609.0, "one-shot HSE06": 1453.3, "HSE06": 1450.5}], "agreement": {"margin": 3.0, "all methods": {"on_each_member's_sign": {"agree": 3, "disagree": 0}, "on_each_pair's_order": {"agree": 3, "disagree": 0}}, "r²SCAN against r²SCAN+rVV10": {"on_each_member's_sign": {"agree": 3, "disagree": 0}, "on_each_pair's_order": {"agree": 3, "disagree": 0}, "mean_difference": -162.0, "mean_absolute_difference_as_percent_of_the_mean_size": 10.0, "mean_absolute_difference_in_changes_between_members_as_percent_of_their_mean_size": 1.6}, "PBEsol against r²SCAN+rVV10": {"on_each_member's_sign": {"agree": 3, "disagree": 0}, "on_each_pair's_order": {"agree": 3, "disagree": 0}, "mean_difference": -248.0, "mean_absolute_difference_as_percent_of_the_mean_size": 15.2, "mean_absolute_difference_in_changes_between_members_as_percent_of_their_mean_size": 10.0}, "LDA against r²SCAN+rVV10": {"on_each_member's_sign": {"agree": 3, "disagree": 0}, "on_each_pair's_order": {"agree": 3, "disagree": 0}, "mean_difference": -79.0, "mean_absolute_difference_as_percent_of_the_mean_size": 4.9, "mean_absolute_difference_in_changes_between_members_as_percent_of_their_mean_size": 17.9}, "one-shot HSE06 against r²SCAN+rVV10": {"on_each_member's_sign": {"agree": 3, "disagree": 0}, "on_each_pair's_order": {"agree": 3, "disagree": 0}, "mean_difference": -253.0, "mean_absolute_difference_as_percent_of_the_mean_size": 15.6, "mean_absolute_difference_in_changes_between_members_as_percent_of_their_mean_size": 6.3}, "HSE06 against r²SCAN+rVV10": {"on_each_member's_sign": {"agree": 3, "disagree": 0}, "on_each_pair's_order": {"agree": 3, "disagree": 0}, "mean_difference": -256.0, "mean_absolute_difference_as_percent_of_the_mean_size": 15.7, "mean_absolute_difference_in_changes_between_members_as_percent_of_their_mean_size": 6.8}}}, {"quantity": "the film's gap, in eV", "methods_and_checks": ["Single points, in VASP unless another code is named, on r²SCAN+rVV10 structures that the learned potential PET-MAD searched, at 0 K with static nuclei. One-shot HSE06 is HSE06's energy and levels on r²SCAN+rVV10's orbitals, without self-consistency. The crystals' ionisation energies in HSE06, one-shot or self-consistent, against 9 from photoemission on oxides and GaN: 7% off on average (our mark is 10%), and 3 are too large in size; the changes between them are 71% off (mark 50%), and 24 of 27 go the right way. This missed our marks. A search with twice the effort, from another seed, found a lower form, by over 0.02 J/m², in 0 of 40 bare films that keep their phase. The largest gain was 0.00 J/m², or 0% of their mean surface energy. The records give the forms so found, but a film with no such start may have missed as much. One-shot gaps are wider than self-consistent ones by 10% in TiO2, 32% in CeO2, and within 5% of them in our other compounds that had both."], "members": [{"member": "HfO2", "note": "A film that we count as having left this phase is 0.30 J/m² lower in r²SCAN+rVV10. Any faces with which it leaves its phase are passed over, so its faces needn't be those that it has at other thicknesses. Its cut leaves two unlike faces.", "r²SCAN+rVV10": 3.23, "one-shot HSE06": 4.19, "HSE06": 4.08}, {"member": "ZrO2", "note": "It has left its phase, as it was cut. Its cut leaves two unlike faces.", "r²SCAN+rVV10": 3.84, "one-shot HSE06": 5.02, "HSE06": 4.92}, {"member": "Hf0.5Zr0.5O2", "note": "A film that we count as having left this phase is 0.29 J/m² lower in r²SCAN+rVV10. Any faces with which it leaves its phase are passed over, so its faces needn't be those that it has at other thicknesses. Its cut leaves two unlike faces.", "r²SCAN+rVV10": 3.35, "one-shot HSE06": 4.31, "HSE06": 4.2}], "agreement": {"margin": 0.05, "all methods": {"on_each_member's_sign": {"agree": 3, "disagree": 0}, "on_each_pair's_order": {"agree": 3, "disagree": 0}}, "one-shot HSE06 against r²SCAN+rVV10": {"on_each_member's_sign": {"agree": 3, "disagree": 0}, "on_each_pair's_order": {"agree": 3, "disagree": 0}, "mean_difference": 1.03, "mean_absolute_difference_as_percent_of_the_mean_size": 29.8, "mean_absolute_difference_in_changes_between_members_as_percent_of_their_mean_size": 36.1}, "HSE06 against r²SCAN+rVV10": {"on_each_member's_sign": {"agree": 3, "disagree": 0}, "on_each_pair's_order": {"agree": 3, "disagree": 0}, "mean_difference": 0.927, "mean_absolute_difference_as_percent_of_the_mean_size": 26.7, "mean_absolute_difference_in_changes_between_members_as_percent_of_their_mean_size": 37.7}}}, {"quantity": "the crystal's ionisation energy through the film's faces, as their mean, in eV", "methods_and_checks": ["Single points, in VASP unless another code is named, on r²SCAN+rVV10 structures that the learned potential PET-MAD searched, at 0 K with static nuclei. One-shot HSE06 is HSE06's energy and levels on r²SCAN+rVV10's orbitals, without self-consistency. The crystals' ionisation energies in HSE06, one-shot or self-consistent, against 9 from photoemission on oxides and GaN: 7% off on average (our mark is 10%), and 3 are too large in size; the changes between them are 71% off (mark 50%), and 24 of 27 go the right way. This missed our marks. A search with twice the effort, from another seed, found a lower form, by over 0.02 J/m², in 0 of 40 bare films that keep their phase. The largest gain was 0.00 J/m², or 0% of their mean surface energy. The records give the forms so found, but a film with no such start may have missed as much. One-shot gaps are wider than self-consistent ones by 10% in TiO2, 32% in CeO2, and within 5% of them in our other compounds that had both."], "members": [{"member": "HfO2", "note": "A film that we count as having left this phase is 0.30 J/m² lower in r²SCAN+rVV10. Any faces with which it leaves its phase are passed over, so its faces needn't be those that it has at other thicknesses. Its cut leaves two unlike faces.", "r²SCAN+rVV10": 5.95, "one-shot HSE06": 6.7, "HSE06": 6.62}, {"member": "ZrO2", "note": "It has left its phase, as it was cut. Its cut leaves two unlike faces."}, {"member": "Hf0.5Zr0.5O2", "note": "A film that we count as having left this phase is 0.29 J/m² lower in r²SCAN+rVV10. Any faces with which it leaves its phase are passed over, so its faces needn't be those that it has at other thicknesses. Its cut leaves two unlike faces.", "r²SCAN+rVV10": 5.88, "one-shot HSE06": 6.63, "HSE06": 6.55}], "agreement": {"margin": 0.05, "all methods": {"on_each_member's_sign": {"agree": 2, "disagree": 0}, "on_each_pair's_order": {"agree": 1, "disagree": 0}}, "one-shot HSE06 against r²SCAN+rVV10": {"on_each_member's_sign": {"agree": 2, "disagree": 0}, "on_each_pair's_order": {"agree": 1, "disagree": 0}, "mean_difference": 0.75, "mean_absolute_difference_as_percent_of_the_mean_size": 12.7, "mean_absolute_difference_in_changes_between_members_as_percent_of_their_mean_size": 0.0}, "HSE06 against r²SCAN+rVV10": {"on_each_member's_sign": {"agree": 2, "disagree": 0}, "on_each_pair's_order": {"agree": 1, "disagree": 0}, "mean_difference": 0.67, "mean_absolute_difference_as_percent_of_the_mean_size": 11.3, "mean_absolute_difference_in_changes_between_members_as_percent_of_their_mean_size": 0.0}}}, {"quantity": "the mean surface stress, in N/m", "methods_and_checks": ["Single points, in VASP unless another code is named, on r²SCAN+rVV10 structures that the learned potential PET-MAD searched, at 0 K with static nuclei. One-shot HSE06 is HSE06's energy and levels on r²SCAN+rVV10's orbitals, without self-consistency. It hasn't been checked against measurements. A search with twice the effort, from another seed, found a lower form, by over 0.02 J/m², in 0 of 40 bare films that keep their phase. The largest gain was 0.00 J/m², or 0% of their mean surface energy. The records give the forms so found, but a film with no such start may have missed as much."], "members": [{"member": "HfO2", "note": "A film that we count as having left this phase is 0.30 J/m² lower in r²SCAN+rVV10. Any faces with which it leaves its phase are passed over, so its faces needn't be those that it has at other thicknesses. Its cut leaves two unlike faces.", "r²SCAN+rVV10": 1.01}, {"member": "ZrO2", "note": "It has left its phase, as it was cut. Its cut leaves two unlike faces."}, {"member": "Hf0.5Zr0.5O2", "note": "A film that we count as having left this phase is 0.29 J/m² lower in r²SCAN+rVV10. Any faces with which it leaves its phase are passed over, so its faces needn't be those that it has at other thicknesses. Its cut leaves two unlike faces.", "r²SCAN+rVV10": 1.06}]}, {"quantity": "the polar shift in the film's middle, as a percentage of the crystal's", "methods_and_checks": ["Single points, in VASP unless another code is named, on r²SCAN+rVV10 structures that the learned potential PET-MAD searched, at 0 K with static nuclei. One-shot HSE06 is HSE06's energy and levels on r²SCAN+rVV10's orbitals, without self-consistency. It hasn't been checked against measurements. A search with twice the effort, from another seed, found a lower form, by over 0.02 J/m², in 0 of 40 bare films that keep their phase. The largest gain was 0.00 J/m², or 0% of their mean surface energy. The records give the forms so found, but a film with no such start may have missed as much."], "members": [{"member": "HfO2", "note": "A film that we count as having left this phase is 0.30 J/m² lower in r²SCAN+rVV10. Any faces with which it leaves its phase are passed over, so its faces needn't be those that it has at other thicknesses. Its cut leaves two unlike faces.", "r²SCAN+rVV10": 107.0}, {"member": "ZrO2", "note": "It has left its phase, as it was cut. Its cut leaves two unlike faces."}, {"member": "Hf0.5Zr0.5O2", "note": "A film that we count as having left this phase is 0.29 J/m² lower in r²SCAN+rVV10. Any faces with which it leaves its phase are passed over, so its faces needn't be those that it has at other thicknesses. Its cut leaves two unlike faces.", "r²SCAN+rVV10": 107.0}]}]}